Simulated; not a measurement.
{"step": "MoHCp2* → MoCp2* + H*", "abbreviations": {"Cp": "cyclopentadienyl, C5H5"}, "face": "hexagonal MoSi₂(10-11)", "about": "Part of a network of reactions for the thermal atomic layer deposition of MoSi2 on itself. The slab was cut from the crystal at rev-vdW-DF2's lattice (a = 4.612, c = 6.600 Å), and is 6.8 Å thick, with its lowest 45% of atoms held and Si outermost. In rev-vdW-DF2 it had the lowest surface energy, by only 0.7%, of 24 endings of 6 low-index faces that aren't polar, each in its smallest cell, at chemical potentials midway between those of the film's equilibria with its two neighbouring solids. In rev-vdW-DF2's tests of this slab with Cl, CO and an adatom, a finer k-mesh than the energies' moved an energy of adsorption by up to 0.02 eV (1.5%), a wider cell (where the site was the same) by 0.02 eV (1.3%), and more held layers by 0.03 eV (2.0%), where the percentages are of those energies' mean size. The solid MoSi2 of a cycle's reactions is the usual form, against which this one's static energy is +0.028 eV an atom in rev-vdW-DF2. The film is taken to be this form of the crystal, though it may grow in another, or be amorphous.", "method": "Plane-wave PAW DFT in our DFT code. rev-vdW-DF2 made the structures and vibrations, from starts that learned potentials proposed, and r²SCAN+rVV10, optB88-vdW and RPBE are single points on those structures. optB88-vdW is close kin to rev-vdW-DF2, so their agreement shows little, and RPBE has no dispersion, so it binds large fragments too weakly. A star marks what is adsorbed. Each fragment is alone in its cell on a clean face, where a film that grows is crowded and rough. Energies are electronic, with no zero-point energy unless they say so. The slab is Mo30Si70, with its lowest 45 atoms held, in a cell of 1.78 nm² by 25 Å, with a dipole correction. Its k-mesh is 2×2 shifted for structures and 2×2 shifted for energies, which are extrapolated from a Gaussian smearing of 0.2 eV. Each energy had a search for lower electronic states. rev-vdW-DF2's also tested for a magnet, and the other methods have spin only where it found one. Wavenumbers are with the slab held still, so by the reduced mass the stretch of a bond to one of its atoms is too low, by up to about half where that atom is much the lighter. Reactants and products are each at their lowest found, and apart, from runs that aren't among those timed here. Atoms count as bonded within 1.22 times the sum of their covalent radii plus 0.1 Å, and hollows of different stacking aren't told apart.", "search": "The learned potential PET-MAD began 18 scans and 40 guesses with the bonds half made, and refined the lowest, which it also tried at 24 other places. Another learned potential climbed from 32 copies of the lowest tops. DFT tried 3 of the lowest paths, and a lower one may exist. Moves between sites and conformers are taken to be faster than the step. One calculator jumped between all these structures, which is the likely cause of any warning on its trajectory's energy.", "known_errors": ["Against 15 barriers of small molecules on Ru, Rh, Ir and NiAl, derived from measurements (three are those of functionals that match molecular beams, one of them RPBE), the mean absolute error was 0.41 eV (46% of the mean size) in rev-vdW-DF2, 0.50 (55%) in r²SCAN+rVV10, 0.35 (39%) in optB88-vdW and 0.16 (18%) in RPBE. On average rev-vdW-DF2 put the 7 from the gas 0.56 eV (77%) too low, the 5 splittings on the surface 0.29 eV (31%) too low and the 3 recombinations 0.28 eV (22%) too high. In rev-vdW-DF2, 29 differences between them of over 0.2 eV (0.87 on average) were 58% off, and 86% had the right sign. So rev-vdW-DF2 missed our pass mark (0.2 eV and 25%, with differences under 50% off and 85% right in sign). RPBE met it. Trends between faces are barely tested. No measured case had a halogen, a precursor or a large ligand, or was on Mo or a silicide.", "In all 26 whole reactions that were checked against tabulated enthalpies (of metal halides, carbonyls and RuO₄), all four methods put the way from the gaseous precursor to the film too far uphill, by a mean 1.6 to 1.9 eV a molecule (47% to 57% of the mean size). Their spread doesn't show this error, and how it's shared among the steps is unknown.", "A random 162 steps were searched again on PET-MAD alone, about three times as hard and from another seed. In rev-vdW-DF2 its top was over 0.1 eV lower (about 14% of a typical barrier) in 24, and that much higher in 11. Only 10 of the lower ones were converged saddles that lead to the products, and those were at most 0.5 eV lower.", "As a test of the program alone, VASP made r²SCAN+rVV10 single points on the same structures for 1099 steps of smaller fragments without spin. Its barriers differed from our DFT code's by a mean 0.004 eV (0.6% of their mean size), and by at most 0.03."], "outcome": "The top is a saddle that was converged on DFT's forces, with a negative curvature along its mode. DFT relaxations from its two sides gave the structures before and after it. Those could stop at 0.05 eV/Å, so either may be a shelf and no true minimum.", "top_above_the_reactants_eV": {"rev-vdW-DF2": 0.31, "r²SCAN+rVV10": 0.34, "optB88-vdW": 0.33, "RPBE": 0.33, "range": "0.03 eV, 9% of their mean size (0.03 eV without RPBE)"}, "reaction_energy_eV": {"rev-vdW-DF2": -0.78, "r²SCAN+rVV10": -0.81, "optB88-vdW": -0.78, "RPBE": -0.72, "range": "0.09 eV, 12% of their mean size (0.03 eV without RPBE)", "signs": "agree"}, "rates": {"about": "By transition-state theory, at kT/h over the highest in free energy of the top and the two sides, with no tunnelling, diffusion or count of equivalent paths. Where two fragments meet, a constant is per site, and is to be multiplied by both coverages. The adsorbate's atoms vibrate harmonically on a rigid slab, with imaginary modes and those under 50 cm⁻¹ raised to that, which understates the entropy of what is loosely bound.", "°C": [200, 300, 400], "forward": {"rev-vdW-DF2_zero_point_change_to_the_top_eV": -0.06, "rev-vdW-DF2_prefactor_over_the_top_at_300_°C_per_s": "1.1e+13", "log10_rate_constant_per_s": {"rev-vdW-DF2": [10.3, 10.9, 11.2], "r²SCAN+rVV10": [10.1, 10.6, 11.1], "optB88-vdW": [10.1, 10.7, 11.1], "RPBE": [10.2, 10.7, 11.1], "range": [0.2, 0.3, 0.1], "range_without_RPBE": [0.2, 0.3, 0.1]}}, "backward": {"rev-vdW-DF2_zero_point_change_to_the_top_eV": -0.04, "rev-vdW-DF2_prefactor_over_the_top_at_300_°C_per_s": "2.3e+13", "log10_rate_constant_per_s": {"rev-vdW-DF2": [2.1, 4.2, 5.6], "r²SCAN+rVV10": [1.5, 3.6, 5.1], "optB88-vdW": [1.9, 4.0, 5.4], "RPBE": [2.5, 4.5, 5.9], "range": [1.0, 0.9, 0.8], "range_without_RPBE": [0.6, 0.6, 0.5]}}}, "in_rev-vdW-DF2": {"apart": {"MoHCp2*": "Mo to 1 Mo and 4 Si; C to 1 Mo; C to 1 Mo and 1 Si; C to 1 Si; H to 1 Si", "MoCp2*": "Mo to 1 Mo and 4 Si; C to 1 Si; C to 1 Mo; C to 1 Mo and 1 Si", "H*": "H to 1 Mo and 1 Si"}, "along_the_path": {"before": {"eV_against_the_top_on_the_structures_mesh": -0.31, "parting_Mo1–H22_Å": 1.78, "bonded": "Mo to 1 Mo and 4 Si; C to 1 Mo; C to 1 Mo and 1 Si; C to 1 Si; H to 1 Si"}, "top": {"eV_against_the_top_on_the_structures_mesh": 0.0, "parting_Mo1–H22_Å": 2.37, "bonded": "Mo to 1 Mo and 4 Si; C to 1 Mo; C to 1 Mo and 1 Si; C to 1 Si; H to 1 Si"}, "after": {"eV_against_the_top_on_the_structures_mesh": -0.74, "parting_Mo1–H22_Å": 3.61, "bonded": "Mo to 1 Mo and 4 Si; C to 1 Mo; C to 1 Mo and 1 Si; C to 1 Si; H to 1 Si"}}, "at_the_top": {"bonds_to_the_slab_Å": {"Mo1–Si(s)": [2.56, 2.62, 2.72, 2.77], "Mo1–Mo(s)": [3.27], "C2–Mo(s)": [2.26], "C4–Si(s)": [2.34], "C4–Mo(s)": [2.47], "C10–Si(s)": [1.91], "H22–Si(s)": [1.58]}, "own_bonds_Å": {"C2–C4": 1.47, "Mo1–C6": 2.51, "C4–C6": 1.5, "Mo1–C8": 2.48, "C6–C8": 1.41, "C2–C10": 1.51, "C8–C10": 1.51, "Mo1–C12": 2.34, "Mo1–C14": 2.35, "C12–C14": 1.42, "Mo1–C16": 2.35, "C14–C16": 1.44, "Mo1–C18": 2.37, "C16–C18": 1.42, "Mo1–C20": 2.35, "C12–C20": 1.43, "C18–C20": 1.42}, "bader_charge_e": -1.2, "bader_charges_e": {"Mo1": 0.78, "C2": -0.2, "C4": -0.27, "C6": -0.14, "C8": -0.13, "C10": -0.58, "C12": -0.12, "C14": -0.14, "C16": -0.13, "C18": -0.12, "C20": -0.12}, "work_function_eV": {"clean": 5.08, "with_it": 4.08}, "d_band_centre_of_the_bonded_atoms_when_clean_eV": -0.18, "largest_move_of_a_slab_atom_Å": 0.9, "wavenumbers_cm-1": "887i 72 85 96 140 152 170 173 211 264 270 308 325 333 349 376 534 555 575 580 619 711 743 759 799 804 807 812 821 845 848 902 908 921 947 959 989 1001 1010 1024 1048 1054 1069 1094 1110 1181 1224 1242 1248 1306 1351 1359 1378 1406 1417 1730 2904 2952 3048 3081 3112 3117 3125 3133 3142 3152", "structure_Å": "Mo1 0.00 0.00 1.20; C2 2.89 2.96 0.91; H3 3.65 3.74 1.04; C4 1.50 3.29 1.26; H5 1.34 4.28 1.71; C6 0.98 2.13 2.07; H7 0.25 2.36 2.85; C8 1.97 1.14 2.19; H9 2.08 0.49 3.06; C10 3.24 1.62 1.53; H11 4.01 1.73 2.31; C12 0.23 -1.29 3.14; H13 1.19 -1.67 3.47; C14 -0.68 -1.97 2.28; H15 -0.56 -2.98 1.91; C16 -1.84 -1.14 2.12; H17 -2.71 -1.39 1.52; C18 -1.66 0.04 2.89; H19 -2.37 0.86 2.99; C20 -0.38 -0.06 3.52; H21 0.05 0.68 4.18; H22 -0.83 2.22 1.08; Mo(s) -1.49 -0.18 -1.71; Si(s) 0.78 1.00 -1.03; Si(s) 0.03 -2.07 -0.57; Si(s) 2.16 -0.97 0.10; Si(s) -1.74 1.72 -0.10; Mo(s) 2.01 3.21 -1.16; Si(s) -0.32 3.92 -0.08; Si(s) 3.98 0.47 0.20"}}, "notes": ["Whatever has over nine atoms other than H is in a wider cell than the rest. Each energy is taken against its own cell's clean slab."], "doubts": ["Some of these results are doubtful; see the notes after them."], "notes_on_the_results": {"doubts": ["MoHCp2* moves an atom of the slab by 0.9 Å, so it doesn't simply lie on the face as that was cut.", "MoCp2* moves an atom of the slab by 0.86 Å, so it doesn't simply lie on the face as that was cut.", "The top moves an atom of the slab by 0.9 Å, so it doesn't simply lie on the face as that was cut."]}, "run_times": ["a search for a fragment's poses with the learned potential PET-MAD (122 atoms): 2,002 s on 16 vCPUs (Intel Xeon).", "a search for a step's saddles with the learned potential PET-MAD (122 atoms): 905 s on 16 vCPUs (AMD EPYC).", "rev-vdW-DF2 search for a saddle and its ends in our DFT code, with the learned potential PET-MAD choosing the steps (122 atoms): 1,055 s on 16 vCPUs (AMD EPYC).", "rev-vdW-DF2 relaxation of a slab in our DFT code (100 atoms): 159 s on 16 vCPUs (Intel Xeon).", "rev-vdW-DF2 single point on a slab in our DFT code, with a search for lower electronic states, 3 runs (100 to 122 atoms): 22 to 422 s each on 16 vCPUs (AMD EPYC, Intel Xeon).", "r²SCAN+rVV10 single point on a slab in our DFT code, with a search for lower electronic states, 2 runs (100 to 122 atoms): 117 to 245 s each on 16 vCPUs (AMD EPYC, Intel Xeon).", "optB88-vdW single point on a slab in our DFT code, with a search for lower electronic states, 2 runs (100 to 122 atoms): 34 to 47 s each on 16 vCPUs (AMD EPYC).", "RPBE single point on a slab in our DFT code, with a search for lower electronic states, 2 runs (100 to 122 atoms): 27 to 31 s each on 16 vCPUs (AMD EPYC).", "searches for saddles and their ends with a learned potential, and not DFT (122 atoms): 39 s on one shared H100.", "rev-vdW-DF2 force constants of an adsorbate by finite differences in our DFT code, 4 runs (122 atoms): 834 to 1,584 s each on 16 vCPUs (AMD EPYC, Intel Xeon)."]}